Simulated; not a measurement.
{"step": "SiBr4* → SiBr3* + Br*", "face": "tetragonal MoSi₂(110)", "about": "Part of a network of reactions for the thermal atomic layer deposition of MoSi2 on itself. The slab was cut from the crystal at rev-vdW-DF2's lattice (a = 3.215, c = 7.867 Å), and is 6.8 Å thick, with its lowest 50% of atoms held and Mo and Si outermost. In rev-vdW-DF2 its surface energy is 8% above that of the lowest face that was tried, (112), at chemical potentials midway between those of the film's equilibria with its two neighbouring solids. In rev-vdW-DF2's tests of this slab with Cl, CO and an adatom, a finer k-mesh than the energies' moved an energy of adsorption by up to 0.005 eV (0.2%), a wider cell (where the site was the same) by 0.007 eV (0.3%), and more held layers by 0.04 eV (2.1%), where the percentages are of those energies' mean size. The film is taken to be this form of the crystal, though it may grow in another, or be amorphous.", "method": "Plane-wave PAW DFT in our DFT code. rev-vdW-DF2 made the structures and vibrations, from starts that learned potentials proposed, and r²SCAN+rVV10, optB88-vdW and RPBE are single points on those structures. optB88-vdW is close kin to rev-vdW-DF2, so their agreement shows little, and RPBE has no dispersion, so it binds large fragments too weakly. A star marks what is adsorbed. Each fragment is alone in its cell on a clean face, where a film that grows is crowded and rough. Energies are electronic, with no zero-point energy unless they say so. The slab is Mo28Si56, with its lowest 42 atoms held, in a cell of 1.25 nm² by 25 Å, with a dipole correction. Its k-mesh is 2×2 shifted for structures and 3×3 for energies, which are extrapolated from a Gaussian smearing of 0.2 eV. Each energy had a search for lower electronic states. rev-vdW-DF2's also tested for a magnet, and the other methods have spin only where it found one. Wavenumbers are with the slab held still, so by the reduced mass the stretch of a bond to one of its atoms is too low, by up to about half where that atom is much the lighter. Reactants and products are each at their lowest found, and apart, from runs that aren't among those timed here. For a metal complex that any cycle doses, a whole silane, H2, O2, O3 and N2O, that is only among the forms in which it lands from the gas. Free molecules and solids were relaxed in rev-vdW-DF2 too, in cells and meshes of their own, and each method has one cutoff for them and the slab. Atoms count as bonded within 1.22 times the sum of their covalent radii plus 0.1 Å, and hollows of different stacking aren't told apart.", "search": "The learned potential PET-MAD began 18 scans and 40 guesses with the bonds half made, and refined the lowest, which it also tried at 24 other places. Another learned potential climbed from 32 copies of the lowest tops. DFT tried 3 of the lowest paths, and a lower one may exist. Moves between sites and conformers are taken to be faster than the step. One calculator jumped between all these structures, which is the likely cause of any warning on its trajectory's energy.", "known_errors": ["Against 15 barriers of small molecules on Ru, Rh, Ir and NiAl, derived from measurements (three are those of functionals that match molecular beams, one of them RPBE), the mean absolute error was 0.41 eV (46% of the mean size) in rev-vdW-DF2, 0.50 (55%) in r²SCAN+rVV10, 0.35 (39%) in optB88-vdW and 0.16 (18%) in RPBE. On average rev-vdW-DF2 put the 7 from the gas 0.56 eV (77%) too low, the 5 splittings on the surface 0.29 eV (31%) too low and the 3 recombinations 0.28 eV (22%) too high. In rev-vdW-DF2, 29 differences between them of over 0.2 eV (0.87 on average) were 58% off, and 86% had the right sign. So rev-vdW-DF2 missed our pass mark (0.2 eV and 25%, with differences under 50% off and 85% right in sign). RPBE met it. Trends between faces are barely tested. No measured case had a halogen, a precursor or a large ligand, or was on Mo or a silicide.", "A random 162 steps were searched again on PET-MAD alone, about three times as hard and from another seed. In rev-vdW-DF2 its top was over 0.1 eV lower (about 14% of a typical barrier) in 24, and that much higher in 11. Only 10 of the lower ones were converged saddles that lead to the products, and those were at most 0.5 eV lower.", "As a test of the program alone, VASP made r²SCAN+rVV10 single points on the same structures for 1099 steps of smaller fragments without spin. Its barriers differed from our DFT code's by a mean 0.004 eV (0.6% of their mean size), and by at most 0.03."], "outcome": "The top is a saddle that was converged on DFT's forces, with a negative curvature along its mode. DFT relaxations from its two sides gave the structures before and after it. Those could stop at 0.05 eV/Å, so either may be a shelf and no true minimum.", "top_above_the_reactants_eV": {"rev-vdW-DF2": 0.33, "r²SCAN+rVV10": 0.32, "optB88-vdW": 0.32, "RPBE": 0.3, "range": "0.03 eV, 9% of their mean size (0.01 eV without RPBE)"}, "top_above_the_free_molecule_eV": {"rev-vdW-DF2": -2.19, "r²SCAN+rVV10": -2.03, "optB88-vdW": -2.23, "RPBE": -0.65, "range": "1.58 eV, 89% of their mean size (0.20 eV without RPBE)", "signs": "agree"}, "reaction_energy_eV": {"rev-vdW-DF2": -0.6, "r²SCAN+rVV10": -0.62, "optB88-vdW": -0.57, "RPBE": -0.61, "range": "0.05 eV, 8% of their mean size (0.05 eV without RPBE)", "signs": "agree"}, "rates": {"about": "By transition-state theory, at kT/h over the highest in free energy of the top and the two sides, with no tunnelling, diffusion or count of equivalent paths. Where two fragments meet, a constant is per site, and is to be multiplied by both coverages. The adsorbate's atoms vibrate harmonically on a rigid slab, with imaginary modes and those under 50 cm⁻¹ raised to that, which understates the entropy of what is loosely bound.", "°C": [200, 300, 400], "forward": {"rev-vdW-DF2_zero_point_change_to_the_top_eV": 0.0, "rev-vdW-DF2_prefactor_over_the_top_at_300_°C_per_s": "2.1e+12", "log10_rate_constant_per_s": {"rev-vdW-DF2": [8.8, 9.4, 9.8], "r²SCAN+rVV10": [8.9, 9.5, 9.9], "optB88-vdW": [8.9, 9.5, 9.9], "RPBE": [9.1, 9.6, 10.0], "range": [0.3, 0.2, 0.2], "range_without_RPBE": [0.1, 0.1, 0.1]}}, "backward": {"rev-vdW-DF2_zero_point_change_to_the_top_eV": 0.01, "rev-vdW-DF2_prefactor_over_the_top_at_300_°C_per_s": "1.2e+12", "log10_rate_constant_per_s": {"rev-vdW-DF2": [2.1, 3.9, 5.1], "r²SCAN+rVV10": [2.1, 3.8, 5.0], "optB88-vdW": [2.5, 4.2, 5.4], "RPBE": [2.3, 4.0, 5.2], "range": [0.4, 0.4, 0.4], "range_without_RPBE": [0.4, 0.4, 0.4]}}, "from_the_gas": {"about": "Of an ideal gas that is trapped at every collision, and then either leaves or takes this step, on 15 sites a nm².", "collisions_per_site_and_s_at_10_Pa": [4300.0, 3900.0, 3600.0], "log10_chance_per_collision": {"rev-vdW-DF2": [0.0, 0.0, 0.0], "r²SCAN+rVV10": [0.0, 0.0, 0.0], "optB88-vdW": [0.0, 0.0, 0.0], "RPBE": [0.0, 0.0, -0.1], "range": [0.0, 0.0, 0.1], "range_without_RPBE": [0.0, 0.0, 0.0]}}}, "in_rev-vdW-DF2": {"apart": {"SiBr4*": "Br to 1 Mo (×3); Si to 1 Si", "Br*": "Br to 1 Mo", "SiBr3*": "Br to 1 Mo (×2); Si to 1 Mo and 1 Si"}, "along_the_path": {"before": {"eV_against_the_top_on_the_structures_mesh": -0.33, "parting_Br1–Si2_Å": 2.56, "bonded": "Br to 1 Mo (×3); Si to 1 Si"}, "top": {"eV_against_the_top_on_the_structures_mesh": 0.0, "parting_Br1–Si2_Å": 3.89, "bonded": "Br to 1 Mo (×3); Si to 1 Si"}, "after": {"eV_against_the_top_on_the_structures_mesh": -0.02, "parting_Br1–Si2_Å": 4.23, "bonded": "Br to 1 Mo and 1 Si; Si to 1 Si; Br to 1 Mo (×2)"}}, "at_the_top": {"bonds_to_the_slab_Å": {"Br1–Mo(s)": [2.66], "Si2–Si(s)": [2.41], "Br3–Mo(s)": [2.77], "Br4–Mo(s)": [2.75]}, "own_bonds_Å": {"Si2–Br3": 2.39, "Si2–Br4": 2.39, "Si2–Br5": 2.25}, "bader_charge_e": -0.92, "bader_charges_e": {"Br1": -0.52, "Si2": 1.27, "Br3": -0.54, "Br4": -0.54, "Br5": -0.59}, "work_function_eV": {"clean": 4.45, "with_it": 4.83}, "d_band_centre_of_the_bonded_atoms_when_clean_eV": -0.11, "largest_move_of_a_slab_atom_Å": 0.21, "wavenumbers_cm-1": "25i 33 39 40 49 65 86 96 116 120 130 147 294 307 423", "structure_Å": "Br1 0.00 0.00 2.44; Si2 2.65 2.85 2.57; Br3 5.01 2.51 2.71; Br4 2.04 5.16 2.66; Br5 1.97 2.13 4.59; Mo(s) 0.66 0.65 -0.06; Si(s) 2.36 2.60 0.19; Mo(s) 5.03 2.20 -0.04; Mo(s) 1.60 5.18 -0.05"}}, "run_times": ["a search for a fragment's poses with the learned potential PET-MAD (89 atoms): 972 s on 16 vCPUs (AMD EPYC).", "a search for a step's saddles with the learned potential PET-MAD (89 atoms): 567 s on 16 vCPUs (AMD EPYC).", "rev-vdW-DF2 search for a saddle and its ends in our DFT code, with the learned potential PET-MAD choosing the steps, 2 runs (89 atoms): 184 to 1,323 s each on 16 vCPUs (AMD EPYC, Intel Xeon).", "rev-vdW-DF2 relaxation of a slab in our DFT code (84 atoms): 23 s on 16 vCPUs (AMD EPYC).", "rev-vdW-DF2 single point on a slab in our DFT code, with a search for lower electronic states, 3 runs (84 to 89 atoms): 23 to 762 s each on 16 vCPUs (AMD EPYC, Intel Xeon).", "r²SCAN+rVV10 single point on a slab in our DFT code, with a search for lower electronic states, 2 runs (84 to 89 atoms): 89 to 129 s each on 16 vCPUs (AMD EPYC).", "optB88-vdW single point on a slab in our DFT code, with a search for lower electronic states, 2 runs (84 to 89 atoms): 34 to 42 s each on 16 vCPUs (AMD EPYC).", "RPBE single point on a slab in our DFT code, with a search for lower electronic states, 2 runs (84 to 89 atoms): 24 to 37 s each on 16 vCPUs (AMD EPYC).", "searches for saddles and their ends with a learned potential, and not DFT (89 atoms): 20 s on one shared H100.", "rev-vdW-DF2 force constants of an adsorbate by finite differences in our DFT code (89 atoms): 559 s on 16 vCPUs (Intel Xeon)."]}